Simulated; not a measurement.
{"formula": "LaNiCu", "space_group": "C2/m", "property": "electric field gradients and quadrupole couplings", "method": {"name": "r²SCAN", "program": "our DFT code", "known_error": "In our tests on 74 crystals, 83 quadrupole couplings of various elements lay typically 10% from the measured ones, and within 25% four times in five, though small ones can be far off."}, "notes": ["The gradients are for atoms at rest. Vzz is the tensor's principal value of largest size. A coupling is the size of eQVzz/h, for the isotope's tabulated quadrupole moment Q (Stone, IAEA, INDC(NDS)-0833, 2021).", "The gradient at Ni is less sure than the known error says. In our repeats of gradients over 0.3 × 10²¹ V/m² that passed our other checks, our DFT code's and VASP's sizes differed by over a quarter at 17 of 48 sites of Ni and 12 of 44 of Ir, against 4% of all others."], "caution": "Some of these results are doubtful; see the notes after them.", "structure": {"cell": {"a": 10.049, "b": 3.951, "c": 6.911, "beta": 123.72}, "sites": [["La", "4i", 0.064, 0, 0.2973], ["Ni", "4i", 0.3591, 0, 0.3238], ["Cu", "4i", 0.286, 0, 0.9158]], "relaxed_in": "r²SCAN", "starting_structure": "a calculated one from the Alexandria database"}, "values": {"sites": {"La": {"Vzz_1e21_V_per_m2": 5.63, "asymmetry": 0.0, "isotope": "139La", "quadrupole_coupling_size_MHz": 28.0, "highest_NQR_line_MHz": 6.01}, "Ni": {"Vzz_1e21_V_per_m2": 5.51, "asymmetry": 0.47, "isotope": "61Ni", "quadrupole_coupling_size_MHz": 21.6, "highest_NQR_line_MHz": 11.2}, "Cu": {"Vzz_1e21_V_per_m2": 4.01, "asymmetry": 0.03, "Vzz_axis": "at 70° to its shortest bond (to Ni)", "isotope": "63Cu", "quadrupole_coupling_size_MHz": 21.3, "highest_NQR_line_MHz": 10.7}}}, "ground_state": {"method": "r²SCAN", "program": "our DFT code", "energy_above_hull_meV_per_atom": 15, "magnetic_order": "none"}, "notes_on_the_results": {"notes": ["By Löwdin's projections, Cu's d orbitals hold 9.73 electrons, and dxy + dx²−y² − (dxz + dyz)/2 − dz² is −0.02, with z along the axis of Vzz. These counts move charge from anions to cations, so they compare only between sites with like neighbours, and to about 0.03 electron. A positive imbalance makes Vzz more positive, but uneven p orbitals, which aren't counted, often outweigh it.", "At La and Ni, a coarser mesh of k-points may change the gradient by up to a quarter, or by 0.04 × 10²¹ V/m² where it is small.", "The remaining notes are on the crystal's structure and ground state.", "Another structure of this formula, one built by analogy with a form of ThNiCu, in space group Pmma, lies 8 meV per atom below the crystal."]}, "run_times": {"this_property": ["Our DFT code, r²SCAN single point with electric field gradients, 2 runs (6 atoms): 34 s (1,728 k-points) and 40 s (3,600 k-points) on 16 vCPUs (Intel Xeon).", "Our DFT code, r²SCAN single point (6 atoms, 756 k-points): 88 s on 4 vCPUs (Intel Xeon).", "Together these used 26 vCPU-minutes."]}}